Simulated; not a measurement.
{"formula": "LaNiC2", "space_group": "Cc", "property": "electric field gradients and quadrupole couplings", "method": {"name": "r²SCAN", "program": "our DFT code", "known_error": "In our tests on 74 crystals, 83 quadrupole couplings of various elements lay typically 10% from the measured ones, and within 25% four times in five, though small ones can be far off."}, "notes": ["The gradients are for atoms at rest. Vzz is the tensor's principal value of largest size. A coupling is the size of eQVzz/h, for the isotope's tabulated quadrupole moment Q (Stone, IAEA, INDC(NDS)-0833, 2021). A site's number counts its element's sites in the structure's order.", "The gradient at Ni is less sure than the known error says. In our repeats of gradients over 0.3 × 10²¹ V/m² that passed our other checks, our DFT code's and VASP's sizes differed by over a quarter at 17 of 48 sites of Ni and 12 of 44 of Ir, against 4% of all others."], "caution": "Some of these results are doubtful; see the notes after them.", "structure": {"cell": {"a": 5.468, "b": 5.486, "c": 7.526, "beta": 102.86}, "sites": [["La", "4a", 0, 0.0801, 0], ["Ni", "4a", 0.0567, 0.4252, 0.6977], ["C", "4a", 0.3328, 0.1804, 0.7778], ["C", "4a", 0.481, 0.0779, 0.9277]], "relaxed_in": "r²SCAN", "starting_structure": "a calculated one from the Alexandria database"}, "values": {"sites": {"La": {"Vzz_1e21_V_per_m2": 5.34, "asymmetry": 0.52, "Vzz_axis": "at 59° to its shortest bond (to C)", "isotope": "139La", "quadrupole_coupling_size_MHz": 26.6, "highest_NQR_line_MHz": 5.54}, "Ni": {"Vzz_1e21_V_per_m2": -1.56, "asymmetry": 0.92, "isotope": "61Ni", "quadrupole_coupling_size_MHz": 6.1, "highest_NQR_line_MHz": 3.46}, "C1": {"Vzz_1e21_V_per_m2": -3.26, "asymmetry": 0.2}, "C2": {"Vzz_1e21_V_per_m2": -3.18, "asymmetry": 0.24}}}, "ground_state": {"method": "r²SCAN", "program": "our DFT code", "energy_above_hull_meV_per_atom": 15, "magnetic_order": "none"}, "notes_on_the_results": {"notes": ["At Ni, C1 and C2, a coarser mesh of k-points may change the gradient by up to a quarter, or by 0.04 × 10²¹ V/m² where it is small.", "Where the asymmetry is near 1, Vzz's sign and axis say little.", "The remaining notes are on the crystal's structure and ground state.", "The crystal lies 15 meV per atom above another structure of this formula, one from the Materials Project in space group Amm2."]}, "run_times": {"this_property": ["Our DFT code, r²SCAN single point with electric field gradients, 2 runs (8 atoms): 25 s (1,680 k-points) and 37 s (3,528 k-points) on 16 vCPUs (AMD EPYC)."]}}